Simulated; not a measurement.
{"formula": "PdPtZnGa", "space_group": "F-43m", "property": "orbital make-up of the electronic states", "method": {"name": "r²SCAN, with Löwdin's projections of the states", "program": "our DFT code", "known_error": "In our tests on 61 crystals, our DFT code and VASP agreed within 0.05 eV on a centre and 1 point on a share nine times in ten, but another choice of orbitals often changes a share by 10 to 60% of itself, and typically moves a centre by 0.1 eV, or by 0.3 for an early metal's d and 0.7 for a metal's p."}, "notes": ["Our DFT code projects the states on free atoms' orbitals, made orthogonal by Löwdin's method, and our own script averages over energy, so counts and shares are approximate.", "A shell's centre is the mean energy of the middle 80% of its filled states, over all its element's atoms, and its marks are the means around their 10% and 90% points. Its count includes its share of the bonds, so a formally empty shell has one too.", "In our tests against measurement (in arXiv:1505.05245 and arXiv:2007.11150), r²SCAN put the d states of Zn and Cd 1.6 to 3.2 eV too high.", "Energies are from the Fermi level, and states are counted down to −12 eV, or −17 for Zn 3d, Ga 4s and Ga 4p. A shell may have gaps between its marks, so its centre is a mean and needn't be a level. Weight in a distant band can pull a mark far out, and the centre too.", "Densities of states are of both spins, and are converged to about 5%, except beside narrow peaks and in dips. Those at the Fermi level are averaged over about 0.1 eV, so beside a steep edge they take in its tail.", "The rest of the states lies in shells that aren't named, such as most elements' outer s, or in no orbital, as between the atoms. Most metals' empty p shells aren't projected on, so their neighbours' counts and shares take in part of that weight.", "These states are calculated without spin–orbit coupling, which would split Pt 5d."], "values": {"filled_shells": {"Pd 4d": {"electrons_per_atom": 9.4, "centre_eV": -3.52, "lower_mark_eV": -5.8, "upper_mark_eV": -1.9}, "Pt 5d": {"electrons_per_atom": 9.2, "centre_eV": -3.79, "lower_mark_eV": -6.2, "upper_mark_eV": -2.0}, "Zn 3d": {"electrons_per_atom": 10.0, "centre_eV": -7.77, "lower_mark_eV": -8.0, "upper_mark_eV": -6.7}, "Ga 4s": {"electrons_per_atom": 1.2, "centre_eV": -7.79, "lower_mark_eV": -9.9, "upper_mark_eV": -2.6}, "Ga 4p": {"electrons_per_atom": 2.5, "centre_eV": -4.44, "lower_mark_eV": -7.9, "upper_mark_eV": -0.7}}, "states_at_the_fermi_level_per_eV_per_atom": 0.36, "mean_states_per_eV_per_atom_in_ranges_from_the_fermi_level": {"−1.5 to 0 eV": 0.31, "−0.3 to 0 eV": 0.4, "0 to 0.3 eV": 0.34, "0 to 1.5 eV": 0.3}, "shares_at_the_fermi_level_percent": {"Ga 4p": 29, "Pt 5d": 22, "Pd 4d": 20, "Ga 4s": 5, "Zn 3d": 1, "the rest": 22}, "states_at_the_fermi_level_per_eV_per_atom_of_its_element": {"Pd 4d": 0.3, "Pt 5d": 0.32, "Zn 3d": 0.009, "Ga 4s": 0.079, "Ga 4p": 0.43}}, "structure": {"cell": {"a": 6.116}, "sites": [["Pd", "4a", 0, 0, 0], ["Pt", "4b", 0.5, 0.5, 0.5], ["Zn", "4c", 0.25, 0.25, 0.25], ["Ga", "4d", 0.75, 0.75, 0.75]], "relaxed_in": "r²SCAN", "starting_structure": "a calculated one from the Alexandria database"}, "ground_state": {"method": "r²SCAN", "program": "our DFT code", "energy_above_hull_meV_per_atom": 47, "magnetic_order": "none"}, "notes_on_the_results": {"notes": ["Within 1.5 eV of the Fermi level the density of states, per eV and atom and averaged over about 0.1 eV, is highest (0.46) at −0.35 eV. It stays above half of that from −0.93 to +1.38 eV. Within 1.5 eV of the Fermi level it is lowest (0.14) at −1.15 eV."]}, "run_times": {"this_property": ["Our DFT code, r²SCAN single point with density of states (4 atoms, 10×10×10 k-mesh, 19×19×19 k-mesh for the density of states): 17 s on 4 vCPUs (AMD EPYC)."]}}